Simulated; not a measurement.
{"formula": "BiCuOTe", "space_group": "P4/nmm", "property": "Bader charges", "method": {"name": "r²SCAN, with Bader's analysis of the density", "program": "our DFT code", "known_error": "In our tests on over 100 crystals, our DFT code's and VASP's mean charges of an element differed by 0.01 e in the median, and by about 0.3 e at most, in perchlorates, where our DFT code's match a calculation with all the electrons."}, "notes": ["A Bader charge is not an oxidation state: in a salt it's usually smaller, and in an alloy it also counts how the atoms share the space.", "Our own script averages the atoms' charges, and gives any maximum of the density on a bond between two like atoms of a non-metal or metalloid to those atoms.", "The values leave out spin–orbit coupling.", "The remaining notes are on the crystal's structure and ground state.", "r²SCAN puts Cu's and Ag's filled d levels too high, so such a compound's gap is typically 0.6 to 1.1 eV too narrow, and can close."], "structure": {"origin_choice": 2, "cell": {"a": 4.026, "c": 9.644}, "sites": [["Bi", "2c", 0.25, 0.25, 0.3741], ["Cu", "2a", 0.75, 0.25, 0], ["O", "2b", 0.75, 0.25, 0.5], ["Te", "2c", 0.25, 0.25, 0.8219]], "relaxed_in": "r²SCAN", "starting_structure": "a calculated one from the Materials Project"}, "values": {"mean_charges_e": {"Bi": 1.68, "Cu": 0.24, "O": -1.23, "Te": -0.68}, "mean_basin_volumes_Å3": {"Bi": 20.0, "Cu": 14.3, "O": 12.8, "Te": 31.1}}, "ground_state": {"method": "r²SCAN", "program": "our DFT code", "energy_above_hull_meV_per_atom": 24, "magnetic_order": "none"}, "run_times": {"this_property": ["Our DFT code, r²SCAN single point with Bader charges (8 atoms, 576 k-points): 27 s on 4 vCPUs (Intel Xeon)."]}}